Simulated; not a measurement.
{"material": "amorphous Hf₀.₈Ti₀.₂O₁.₄₅N₀.₃₆ on Ge", "family": "amorphous insulators on silicon, germanium and other cubic channels", "design": {"channel": "Ge", "host": "Hf", "guest": "Ti", "share": 0.2, "nitrogen": 0.2}, "what": "one periodic stack of amorphous Hf₀.₈Ti₀.₂O₁.₄₅N₀.₃₆ and Ge(001), with two interfaces", "formula": "Hf36Ti9Ge88N20O76", "method": "A stack is periodic, with two abrupt interfaces on Ge(001), and has no native oxide, interlayer, hydrogen or fixed charge. The insulator has just enough extra anions to take the electrons of the faces' cut bonds. The insulator was melted and quenched between the faces by the learned potential PET-MAD, with every mass set to 25 u, under restraints that keep the channel whole, its back bonds free of anions, the anions apart and the film unpolarised. Then r²SCAN relaxed it for up to about eight steps at one k-point, with the channel's inner planes held, and lined up the two sides by the potentials at their atoms. The insulator's edges are medians over 6 cells of the glass alone, which PET-MAD quenched and r²SCAN relaxed. They are from PBE0 with 1/ε∞ of exact exchange, in one snapshot of PET-MAD's zero-point and 300 K vibrations. The channel's edges are HSE06's at r²SCAN's lattice, with the valence edge raised as spin–orbit coupling raises r²SCAN's. The code is our DFT code, but for the channel's lattice and spin–orbit shift and the glass's ε∞, which are VASP's.", "check_against_measurements": {"summary": "This method failed its check, against internal photoemission from one group on 12 channels and photoemission from seven groups on silicon. Between channels, a change in the insulator's conduction edge over the channel's valence edge was 0.68 eV off (root mean square), where 0.5 was allowed and predicting no change gives 0.70. A change of insulator was 0.69 eV off for electrons, against 0.64, and 0.87 for holes, against 0.92. Without silica, both were about twice as far off as predicting no change. Against internal photoemission, the conduction edges of insulators other than silica lay 0.5 eV too low on silicon, on average, and 0.5 eV too high on germanium. Barriers for holes were 0.7 eV too high on average, and Al₂O₃'s and HfO₂'s on silicon 0.9 to 2.3 eV too high. Nine of the alloy channels weren't compared, SiGe among them. The channel's gap, which the barrier for electrons subtracts, is unchecked, as are the density, the permittivity and the bonds.", "properties": {}}, "caveats": ["The potential feels no long-range field, and it sets where the ions near the interface end up, and so the interface's dipole. Melting eight pairs again in r²SCAN moved their mean barriers by up to 0.7 eV, and the standard errors leave that out.", "A stack has a gap if r²SCAN gives it over 0.3 eV at its one k-point. The others are averaged in, and the mean is unsound if they are the majority.", "By our own rule, a cell is partly crystallised if its cations' strongest Bragg peak is over half a perfect crystal's. Glassy ones have 0.15 to 0.4 of it, and some lie between.", "The hybrid's gaps of these glasses can miss those of real films by about 2 eV either way. Silica's is 9.9 eV against a measured 8.9 (Afanas'ev and Stesmans, 2000)."], "against_photoemission": "This very pair wasn't compared. In the check's HfO₂ on Ge, the insulator's conduction edge over the channel's valence edge is 0.52 eV above one group's measured value, and the barrier for holes is within 0.1 eV of what follows from that group's gap of the insulator. Nitrogen moves the valence edge, and this design may miss by another amount.", "this_stack": {"electron_barrier_ev": 1.22, "hole_barrier_ev": 2.631, "r2scan_gap_at_one_k_point_ev": 0.726}, "mean_of_all_stacks": {"electron_barrier_ev": 1.521, "hole_barrier_ev": 2.332, "percent_with_a_gap": 80.0}, "partly_crystallised": false, "strongest_bragg_peak_of_the_cations": 0.213, "mean_atom_of_the_channel_faces": {"bonds_to_insulator_anions": 2.0, "bonds_to_insulator_cations": 0.188, "bonds_along_the_face": 0.0, "share_with_under_four_bonds": 0.0}, "largest_force_left_ev_angstrom": 0.114, "quench_ps": 13.8, "structure_from_learned_potential": {"lattice_angstrom": [[11.361, 0.0, 0.0], [0.0, 11.361, 0.0], [0.0, 0.0, 30.331]], "sites_fractional": [["Ge", 0.9952, 0.9747, 0.461], ["Ge", 0.2661, 0.2773, 0.4767], ["Ge", 0.9978, 0.4683, 0.4734], ["Ge", 0.2752, 0.7717, 0.459], ["Ge", 0.4809, 0.9785, 0.4718], ["Ge", 0.7748, 0.2723, 0.47], ["Ge", 0.4768, 0.4657, 0.4761], ["Ge", 0.7898, 0.7734, 0.475], ["Ge", 0.1302, 0.3685, 0.4216], ["Ge", 0.37, 0.1275, 0.4274], ["Ge", 0.1299, 0.8719, 0.4131], ["Ge", 0.39, 0.6165, 0.4233], ["Ge", 0.6245, 0.3768, 0.425], ["Ge", 0.8775, 0.1253, 0.423], ["Ge", 0.6314, 0.869, 0.4269], ["Ge", 0.8826, 0.6191, 0.428], ["Ge", 0.0009, 0.248, 0.3752], ["Ge", 0.2546, 0.0072, 0.3741], ["Ge", 0.9974, 0.7413, 0.3747], ["Ge", 0.252, 0.5024, 0.3763], ["Ge", 0.5009, 0.248, 0.3779], ["Ge", 0.748, 0.0005, 0.3772], ["Ge", 0.5057, 0.7488, 0.3764], ["Ge", 0.7502, 0.5022, 0.3779], ["Ge", 0.125, 0.125, 0.3277], ["Ge", 0.375, 0.375, 0.3277], ["Ge", 0.125, 0.625, 0.3277], ["Ge", 0.375, 0.875, 0.3277], ["Ge", 0.625, 0.125, 0.3277], ["Ge", 0.875, 0.375, 0.3277], ["Ge", 0.625, 0.625, 0.3277], ["Ge", 0.875, 0.875, 0.3277], ["Ge", 0.0, 0.0, 0.2809], ["Ge", 0.25, 0.25, 0.2809], ["Ge", 0.0, 0.5, 0.2809], ["Ge", 0.25, 0.75, 0.2809], ["Ge", 0.5, 0.0, 0.2809], ["Ge", 0.75, 0.25, 0.2809], ["Ge", 0.5, 0.5, 0.2809], ["Ge", 0.75, 0.75, 0.2809], ["Ge", 0.125, 0.375, 0.2341], ["Ge", 0.375, 0.125, 0.2341], ["Ge", 0.125, 0.875, 0.2341], ["Ge", 0.375, 0.625, 0.2341], ["Ge", 0.625, 0.375, 0.2341], ["Ge", 0.875, 0.125, 0.2341], ["Ge", 0.625, 0.875, 0.2341], ["Ge", 0.875, 0.625, 0.2341], ["Ge", 0.0, 0.25, 0.1873], ["Ge", 0.25, 0.0, 0.1873], ["Ge", 0.0, 0.75, 0.1873], ["Ge", 0.25, 0.5, 0.1873], ["Ge", 0.5, 0.25, 0.1873], ["Ge", 0.75, 0.0, 0.1873], ["Ge", 0.5, 0.75, 0.1873], ["Ge", 0.75, 0.5, 0.1873], ["Ge", 0.125, 0.125, 0.1405], ["Ge", 0.375, 0.375, 0.1405], ["Ge", 0.125, 0.625, 0.1405], ["Ge", 0.375, 0.875, 0.1405], ["Ge", 0.625, 0.125, 0.1405], ["Ge", 0.875, 0.375, 0.1405], ["Ge", 0.625, 0.625, 0.1405], ["Ge", 0.875, 0.875, 0.1405], ["Ge", 0.9976, 0.0046, 0.0956], ["Ge", 0.2521, 0.25, 0.0929], ["Ge", 0.0085, 0.4941, 0.091], ["Ge", 0.2507, 0.7436, 0.0917], ["Ge", 0.4988, 0.0065, 0.0947], ["Ge", 0.7512, 0.2468, 0.0888], ["Ge", 0.4984, 0.5005, 0.0911], ["Ge", 0.7499, 0.7495, 0.0927], ["Ge", 0.1371, 0.3684, 0.0409], ["Ge", 0.3761, 0.1264, 0.0455], ["Ge", 0.1163, 0.8749, 0.0517], ["Ge", 0.3767, 0.6226, 0.0402], ["Ge", 0.6172, 0.3728, 0.0425], ["Ge", 0.8853, 0.1182, 0.0416], ["Ge", 0.6202, 0.8825, 0.0494], ["Ge", 0.8885, 0.6306, 0.0476], ["Ge", 0.0598, 0.1963, 0.9962], ["Ge", 0.2589, 0.9796, 0.0057], ["Ge", 0.9643, 0.7932, 0.9996], ["Ge", 0.256, 0.4964, 0.988], ["Ge", 0.4605, 0.2758, 0.992], ["Ge", 0.7576, 0.9798, 0.9988], ["Ge", 0.4817, 0.7837, 0.9981], ["Ge", 0.7624, 0.5003, 0.0061], ["O", 0.06, 0.4374, 0.7586], ["Hf", 0.924, 0.4298, 0.8091], ["O", 0.278, 0.9102, 0.8883], ["O", 0.6885, 0.0713, 0.9597], ["Hf", 0.1253, 0.3667, 0.5715], ["O", 0.3305, 0.3222, 0.7614], ["Hf", 0.0939, 0.6867, 0.8058], ["N", 0.7605, 0.2899, 0.629], ["N", 0.481, 0.7489, 0.6965], ["Hf", 0.8145, 0.0019, 0.7209], ["N", 0.8293, 0.8505, 0.9729], ["Hf", 0.2479, 0.0527, 0.7237], ["O", 0.2673, 0.3035, 0.6097], ["O", 0.7152, 0.0618, 0.5915], ["O", 0.1036, 0.9269, 0.5784], ["N", 0.3713, 0.3721, 0.5017], ["Hf", 0.0681, 0.2334, 0.6744], ["N", 0.8919, 0.8252, 0.7167], ["O", 0.0857, 0.8393, 0.6572], ["Hf", 0.1579, 0.654, 0.5586], ["O", 0.6121, 0.3708, 0.9172], ["Hf", 0.3189, 0.9313, 0.8261], ["O", 0.3671, 0.699, 0.9008], ["O", 0.2867, 0.0461, 0.5787], ["O", 0.681, 0.9203, 0.686], ["Hf", 0.2018, 0.3978, 0.7993], ["Hf", 0.2241, 0.9207, 0.6284], ["Hf", 0.8613, 0.1447, 0.6109], ["O", 0.0976, 0.9663, 0.7449], ["Ti", 0.8532, 0.4492, 0.6276], ["N", 0.9299, 0.3756, 0.6827], ["O", 0.6368, 0.7097, 0.6273], ["Ti", 0.4524, 0.8612, 0.9132], ["Ti", 0.6319, 0.5305, 0.8291], ["O", 0.534, 0.2381, 0.763], ["Hf", 0.4026, 0.1977, 0.806], ["O", 0.7142, 0.1406, 0.7387], ["Ti", 0.4193, 0.897, 0.5607], ["O", 0.3653, 0.8737, 0.4928], ["N", 0.2018, 0.0954, 0.66], ["O", 0.4721, 0.8177, 0.8461], ["Hf", 0.0392, 0.5562, 0.9015], ["O", 0.0906, 0.4913, 0.5213], ["O", 0.6992, 0.5823, 0.9619], ["N", 0.9327, 0.4158, 0.8789], ["O", 0.2845, 0.8782, 0.7044], ["Hf", 0.4381, 0.7077, 0.6302], ["N", 0.5681, 0.7877, 0.9455], ["O", 0.6978, 0.2108, 0.5161], ["Ti", 0.6127, 0.1285, 0.5562], ["Ti", 0.4741, 0.365, 0.7268], ["Hf", 0.5051, 0.9258, 0.6855], ["O", 0.0524, 0.2838, 0.8214], ["O", 0.9064, 0.046, 0.7766], ["O", 0.7317, 0.6691, 0.7176], ["O", 0.955, 0.807, 0.8072], ["O", 0.674, 0.6604, 0.7951], ["Hf", 0.6352, 0.633, 0.5629], ["Hf", 0.5733, 0.6148, 0.7369], ["O", 0.474, 0.017, 0.8011], ["Hf", 0.9632, 0.2318, 0.8869], ["O", 0.2663, 0.5611, 0.7925], ["Hf", 0.7876, 0.7531, 0.66], ["O", 0.2803, 0.7709, 0.5899], ["N", 0.899, 0.88, 0.494], ["N", 0.4331, 0.9131, 0.6248], ["O", 0.0708, 0.8014, 0.958], ["Hf", 0.3612, 0.1681, 0.6323], ["O", 0.8959, 0.636, 0.9201], ["O", 0.8289, 0.3155, 0.7686], ["O", 0.8431, 0.4048, 0.971], ["O", 0.7057, 0.4972, 0.6002], ["O", 0.4741, 0.2071, 0.9385], ["O", 0.041, 0.222, 0.6048], ["Ti", 0.8173, 0.7361, 0.7676], ["O", 0.417, 0.0792, 0.6977], ["N", 0.4311, 0.3175, 0.6689], ["O", 0.2907, 0.6403, 0.6647], ["O", 0.9097, 0.5985, 0.7814], ["O", 0.3068, 0.3208, 0.848], ["O", 0.7144, 0.0811, 0.8358], ["O", 0.8466, 0.868, 0.6167], ["Hf", 0.787, 0.2765, 0.7013], ["O", 0.5634, 0.535, 0.5173], ["Hf", 0.2126, 0.7624, 0.9257], ["N", 0.9935, 0.0673, 0.8567], ["O", 0.7496, 0.8583, 0.8719], ["Hf", 0.0663, 0.1149, 0.7956], ["O", 0.7918, 0.233, 0.8978], ["O", 0.1645, 0.0849, 0.9788], ["O", 0.6969, 0.5972, 0.8786], ["N", 0.9008, 0.1245, 0.6775], ["O", 0.5202, 0.2194, 0.5958], ["O", 0.5754, 0.4627, 0.7719], ["O", 0.4153, 0.5176, 0.714], ["Hf", 0.4504, 0.3581, 0.892], ["O", 0.1926, 0.7049, 0.4998], ["Hf", 0.3175, 0.4599, 0.6489], ["O", 0.2151, 0.5132, 0.5936], ["O", 0.002, 0.7085, 0.5688], ["Hf", 0.589, 0.3698, 0.6288], ["O", 0.0401, 0.2481, 0.9426], ["O", 0.6393, 0.3903, 0.6936], ["O", 0.9467, 0.063, 0.5587], ["O", 0.1692, 0.2399, 0.526], ["Ti", 0.0572, 0.8343, 0.7138], ["N", 0.2509, 0.0842, 0.7984], ["O", 0.7528, 0.7243, 0.5301], ["Hf", 0.631, 0.155, 0.9068], ["O", 0.1555, 0.4126, 0.6763], ["O", 0.8878, 0.3646, 0.4936], ["N", 0.5351, 0.2395, 0.8507], ["O", 0.4751, 0.513, 0.8535], ["O", 0.9663, 0.4339, 0.5905], ["O", 0.8993, 0.6, 0.6587], ["N", 0.521, 0.0043, 0.5305], ["Hf", 0.7437, 0.7357, 0.9251], ["Hf", 0.681, 0.2368, 0.801], ["Hf", 0.0288, 0.5154, 0.7012], ["Hf", 0.6087, 0.9284, 0.8315], ["O", 0.7353, 0.4045, 0.8334], ["O", 0.114, 0.6804, 0.7324], ["O", 0.1139, 0.7103, 0.8725], ["O", 0.5408, 0.9953, 0.8907], ["Ti", 0.1138, 0.083, 0.5522], ["O", 0.7354, 0.8871, 0.7827], ["O", 0.3685, 0.3914, 0.9618], ["O", 0.1205, 0.1951, 0.7354], ["O", 0.0845, 0.5198, 0.8349], ["N", 0.3493, 0.8698, 0.9709], ["O", 0.494, 0.7497, 0.5628], ["N", 0.2506, 0.7855, 0.7985], ["O", 0.4541, 0.688, 0.7766], ["O", 0.1094, 0.0321, 0.497], ["Hf", 0.3739, 0.6597, 0.8354], ["Hf", 0.8734, 0.9539, 0.8333], ["Hf", 0.7711, 0.4469, 0.9122], ["O", 0.4725, 0.5254, 0.6185], ["Hf", 0.938, 0.8694, 0.5628], ["Hf", 0.3178, 0.7049, 0.7298], ["N", 0.1788, 0.5707, 0.9444]]}, "structure_after_r2scan": {"lattice_angstrom": [[11.361, 0.0, 0.0], [0.0, 11.361, 0.0], [0.0, 0.0, 30.331]], "sites_fractional": [["Ge", 0.99, 0.9809, 0.4586], ["Ge", 0.2614, 0.2857, 0.4764], ["Ge", 0.989, 0.4721, 0.4708], ["Ge", 0.2687, 0.7738, 0.4572], ["Ge", 0.4752, 0.9818, 0.47], ["Ge", 0.7679, 0.2749, 0.4685], ["Ge", 0.4731, 0.4697, 0.4736], ["Ge", 0.7856, 0.7791, 0.4726], ["Ge", 0.1262, 0.3726, 0.4216], ["Ge", 0.3642, 0.1318, 0.4281], ["Ge", 0.127, 0.8776, 0.4124], ["Ge", 0.3856, 0.6204, 0.4228], ["Ge", 0.6205, 0.3789, 0.4236], ["Ge", 0.8728, 0.1293, 0.4219], ["Ge", 0.6264, 0.8725, 0.4261], ["Ge", 0.8775, 0.6238, 0.4272], ["Ge", 0.0008, 0.2494, 0.3744], ["Ge", 0.2553, 0.0087, 0.3732], ["Ge", 0.9976, 0.7428, 0.3741], ["Ge", 0.2508, 0.5029, 0.3755], ["Ge", 0.4991, 0.2471, 0.3771], ["Ge", 0.7468, 0.0009, 0.3761], ["Ge", 0.5044, 0.749, 0.3753], ["Ge", 0.7497, 0.5022, 0.3767], ["Ge", 0.125, 0.125, 0.3277], ["Ge", 0.375, 0.375, 0.3277], ["Ge", 0.125, 0.625, 0.3277], ["Ge", 0.375, 0.875, 0.3277], ["Ge", 0.625, 0.125, 0.3277], ["Ge", 0.875, 0.375, 0.3277], ["Ge", 0.625, 0.625, 0.3277], ["Ge", 0.875, 0.875, 0.3277], ["Ge", 0.0, 0.0, 0.2809], ["Ge", 0.25, 0.25, 0.2809], ["Ge", 0.0, 0.5, 0.2809], ["Ge", 0.25, 0.75, 0.2809], ["Ge", 0.5, 0.0, 0.2809], ["Ge", 0.75, 0.25, 0.2809], ["Ge", 0.5, 0.5, 0.2809], ["Ge", 0.75, 0.75, 0.2809], ["Ge", 0.125, 0.375, 0.2341], ["Ge", 0.375, 0.125, 0.2341], ["Ge", 0.125, 0.875, 0.2341], ["Ge", 0.375, 0.625, 0.2341], ["Ge", 0.625, 0.375, 0.2341], ["Ge", 0.875, 0.125, 0.2341], ["Ge", 0.625, 0.875, 0.2341], ["Ge", 0.875, 0.625, 0.2341], ["Ge", 0.0, 0.25, 0.1873], ["Ge", 0.25, 0.0, 0.1873], ["Ge", 0.0, 0.75, 0.1873], ["Ge", 0.25, 0.5, 0.1873], ["Ge", 0.5, 0.25, 0.1873], ["Ge", 0.75, 0.0, 0.1873], ["Ge", 0.5, 0.75, 0.1873], ["Ge", 0.75, 0.5, 0.1873], ["Ge", 0.125, 0.125, 0.1405], ["Ge", 0.375, 0.375, 0.1405], ["Ge", 0.125, 0.625, 0.1405], ["Ge", 0.375, 0.875, 0.1405], ["Ge", 0.625, 0.125, 0.1405], ["Ge", 0.875, 0.375, 0.1405], ["Ge", 0.625, 0.625, 0.1405], ["Ge", 0.875, 0.875, 0.1405], ["Ge", 0.9968, 0.0051, 0.096], ["Ge", 0.2499, 0.2514, 0.093], ["Ge", 0.0062, 0.4943, 0.0915], ["Ge", 0.2484, 0.7442, 0.092], ["Ge", 0.4995, 0.0061, 0.0949], ["Ge", 0.7497, 0.2472, 0.0891], ["Ge", 0.4956, 0.5017, 0.0912], ["Ge", 0.7477, 0.7502, 0.0934], ["Ge", 0.1317, 0.3674, 0.0402], ["Ge", 0.3736, 0.1249, 0.0463], ["Ge", 0.113, 0.8738, 0.052], ["Ge", 0.3705, 0.6222, 0.0395], ["Ge", 0.6143, 0.3737, 0.0428], ["Ge", 0.8807, 0.1155, 0.0417], ["Ge", 0.618, 0.8813, 0.0487], ["Ge", 0.8821, 0.6279, 0.0481], ["Ge", 0.0524, 0.1943, 0.9969], ["Ge", 0.2535, 0.9814, 0.0067], ["Ge", 0.9599, 0.7893, 0.0017], ["Ge", 0.2507, 0.4931, 0.9878], ["Ge", 0.4585, 0.2749, 0.9936], ["Ge", 0.7564, 0.9765, 0.9987], ["Ge", 0.4744, 0.7851, 0.9988], ["Ge", 0.7546, 0.5015, 0.0059], ["O", 0.0515, 0.4285, 0.7595], ["Hf", 0.915, 0.427, 0.808], ["O", 0.2688, 0.911, 0.8882], ["O", 0.6905, 0.0658, 0.9581], ["Hf", 0.109, 0.3747, 0.5703], ["O", 0.3172, 0.3228, 0.7611], ["Hf", 0.0903, 0.6903, 0.8057], ["N", 0.7475, 0.2946, 0.6288], ["N", 0.4757, 0.7441, 0.6932], ["Hf", 0.7972, 0.0037, 0.7195], ["N", 0.8279, 0.8469, 0.973], ["Hf", 0.242, 0.0591, 0.7226], ["O", 0.2248, 0.3069, 0.6215], ["O", 0.7008, 0.0685, 0.59], ["O", 0.0935, 0.931, 0.573], ["N", 0.3668, 0.3802, 0.5015], ["Hf", 0.0771, 0.2542, 0.6702], ["N", 0.8795, 0.8272, 0.7143], ["O", 0.0952, 0.8468, 0.6582], ["Hf", 0.1506, 0.6561, 0.5561], ["O", 0.6028, 0.3861, 0.9167], ["Hf", 0.3087, 0.9345, 0.826], ["O", 0.3613, 0.6998, 0.9012], ["O", 0.2662, 0.0665, 0.5769], ["O", 0.6648, 0.919, 0.6846], ["Hf", 0.1923, 0.3978, 0.7999], ["Hf", 0.2137, 0.9294, 0.6203], ["Hf", 0.8494, 0.1487, 0.6105], ["O", 0.0963, 0.9628, 0.7429], ["Ti", 0.8418, 0.4547, 0.6272], ["N", 0.9197, 0.3791, 0.6815], ["O", 0.6262, 0.713, 0.6232], ["Ti", 0.4453, 0.8605, 0.9137], ["Ti", 0.6234, 0.5293, 0.8284], ["O", 0.5214, 0.2409, 0.7634], ["Hf", 0.3922, 0.2017, 0.8072], ["O", 0.7014, 0.1416, 0.7396], ["Ti", 0.4182, 0.8926, 0.5569], ["O", 0.3599, 0.8756, 0.4909], ["N", 0.1912, 0.0944, 0.6594], ["O", 0.4622, 0.8196, 0.8457], ["Hf", 0.0315, 0.555, 0.901], ["O", 0.0794, 0.4968, 0.5195], ["O", 0.6922, 0.5871, 0.9623], ["N", 0.9259, 0.4139, 0.8789], ["O", 0.3135, 0.892, 0.7161], ["Hf", 0.4296, 0.7073, 0.6276], ["N", 0.5618, 0.7907, 0.9462], ["O", 0.6887, 0.2178, 0.5152], ["Ti", 0.6003, 0.1365, 0.5548], ["Ti", 0.4608, 0.3667, 0.7263], ["Hf", 0.4857, 0.9263, 0.6839], ["O", 0.0411, 0.282, 0.8219], ["O", 0.8994, 0.0385, 0.774], ["O", 0.7171, 0.674, 0.715], ["O", 0.9408, 0.7966, 0.8052], ["O", 0.6693, 0.6552, 0.7931], ["Hf", 0.6332, 0.636, 0.5597], ["Hf", 0.5628, 0.6129, 0.7353], ["O", 0.4636, 0.0217, 0.8029], ["Hf", 0.953, 0.2293, 0.8861], ["O", 0.2551, 0.5609, 0.7971], ["Hf", 0.7702, 0.7606, 0.6578], ["O", 0.2726, 0.7732, 0.5851], ["N", 0.8963, 0.8836, 0.4912], ["N", 0.4175, 0.9136, 0.6221], ["O", 0.067, 0.7865, 0.9601], ["Hf", 0.348, 0.1759, 0.6325], ["O", 0.8863, 0.6308, 0.9197], ["O", 0.8201, 0.312, 0.7684], ["O", 0.8329, 0.4057, 0.9702], ["O", 0.6935, 0.5001, 0.5988], ["O", 0.4788, 0.2079, 0.9404], ["O", 0.0227, 0.2271, 0.6025], ["Ti", 0.8064, 0.7343, 0.764], ["O", 0.4086, 0.0918, 0.6917], ["N", 0.4153, 0.326, 0.6676], ["O", 0.2811, 0.6521, 0.6634], ["O", 0.8999, 0.5872, 0.7683], ["O", 0.2985, 0.3223, 0.8488], ["O", 0.7061, 0.0783, 0.8339], ["O", 0.8374, 0.8716, 0.615], ["Hf", 0.7783, 0.2754, 0.6997], ["O", 0.5624, 0.5402, 0.514], ["Hf", 0.2064, 0.7627, 0.9253], ["N", 0.9839, 0.0639, 0.8543], ["O", 0.74, 0.8585, 0.8711], ["Hf", 0.0553, 0.1163, 0.7934], ["O", 0.7807, 0.2316, 0.8946], ["O", 0.1581, 0.0848, 0.9794], ["O", 0.6889, 0.6014, 0.8773], ["N", 0.878, 0.1237, 0.6764], ["O", 0.5048, 0.2265, 0.5947], ["O", 0.5612, 0.463, 0.7719], ["O", 0.3985, 0.52, 0.7146], ["Hf", 0.4457, 0.3602, 0.8934], ["O", 0.1823, 0.7089, 0.4974], ["Hf", 0.2992, 0.4705, 0.6514], ["O", 0.2073, 0.514, 0.5919], ["O", 0.998, 0.7148, 0.5685], ["Hf", 0.5759, 0.3757, 0.6285], ["O", 0.0247, 0.2398, 0.9428], ["O", 0.6245, 0.3932, 0.6934], ["O", 0.934, 0.0634, 0.5575], ["O", 0.1622, 0.2509, 0.5257], ["Ti", 0.0441, 0.8364, 0.7125], ["N", 0.2397, 0.0882, 0.7974], ["O", 0.7522, 0.7316, 0.5288], ["Hf", 0.6252, 0.1473, 0.9063], ["O", 0.1415, 0.4375, 0.6818], ["O", 0.8811, 0.3679, 0.4914], ["N", 0.5278, 0.2399, 0.8516], ["O", 0.467, 0.5139, 0.8535], ["O", 0.952, 0.4418, 0.5884], ["O", 0.8807, 0.6041, 0.658], ["N", 0.5138, 0.0085, 0.5288], ["Hf", 0.7362, 0.7371, 0.9252], ["Hf", 0.6709, 0.2358, 0.8006], ["Hf", 0.9991, 0.5245, 0.7073], ["Hf", 0.5993, 0.9268, 0.8302], ["O", 0.7281, 0.4064, 0.8328], ["O", 0.1091, 0.6878, 0.7327], ["O", 0.1066, 0.711, 0.873], ["O", 0.5347, 0.9924, 0.8906], ["Ti", 0.0994, 0.0929, 0.5501], ["O", 0.7232, 0.8834, 0.7811], ["O", 0.3643, 0.3865, 0.9639], ["O", 0.1066, 0.1972, 0.7319], ["O", 0.0648, 0.5256, 0.8332], ["N", 0.3432, 0.8713, 0.9711], ["O", 0.4905, 0.7504, 0.559], ["N", 0.2444, 0.7853, 0.8001], ["O", 0.447, 0.6893, 0.7755], ["O", 0.0987, 0.0471, 0.4943], ["Hf", 0.3684, 0.6608, 0.8354], ["Hf", 0.8638, 0.951, 0.8313], ["Hf", 0.7647, 0.453, 0.9115], ["O", 0.4586, 0.5286, 0.6183], ["Hf", 0.9257, 0.8715, 0.56], ["Hf", 0.3134, 0.7124, 0.7289], ["N", 0.176, 0.5624, 0.9424]]}, "definitions": "The barrier for holes is the channel's valence edge less the insulator's, and that for electrons is the insulator's conduction edge less the channel's. By our own rule, the glass's valence edge passes over one filled level for every 20 anions, which in oxides usually puts it 0.2 to 0.7 eV under the highest, and with nitrogen can put it further. Its conduction edge passes over up to as many empty levels that are spread over fewer than ten atoms.", "run_times": ["r²SCAN and HSE06 on the channel's crystal in our DFT code (8 atoms): 44 s on 16 vCPUs (Intel Xeon).", "melt, quench and vibrations of the glass with PET-MAD, 6 runs (99 atoms): 696 to 803 s each on 4 vCPUs (Intel Xeon).", "r²SCAN relaxation of the glass in our DFT code, 6 runs (99 atoms): 232 to 465 s each on 16 vCPUs (AMD EPYC, Intel Xeon).", "levels of the glass in our DFT code, once with HSE06 and twice with dielectric-dependent PBE0, 6 runs (99 atoms): 440 to 989 s each on 16 vCPUs (AMD EPYC, Intel Xeon).", "melt and quench of the insulator on the channel with PET-MAD, 10 runs (229 atoms): 404 to 2,013 s each on 16 vCPUs (AMD EPYC, Intel Xeon).", "r²SCAN relaxation of the stack in our DFT code, 10 runs (229 atoms): 400 to 753 s each on 16 vCPUs (AMD EPYC, Intel Xeon)."]}